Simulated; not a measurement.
{"formula": "Li3Mo(PO4)2", "space_group": "C2/m", "property": "Bader charges", "method": {"name": "r²SCAN+U (U = 2.7 eV on Mo), with Bader's analysis of the density", "program": "our DFT code", "known_error": "In our tests on over 100 crystals, our DFT code's and VASP's mean charges of an element differed by 0.01 e in the median, and by about 0.3 e at most, in perchlorates, where our DFT code's match a calculation with all the electrons."}, "notes": ["Sites are numbered by element in the order of the structure's list, and are given only where an element's atoms differ by 0.05 e or more.", "A Bader charge is not an oxidation state: in a salt it's usually smaller, and in an alloy it also counts how the atoms share the space.", "Our own script averages the atoms' charges, and gives any maximum of the density on a bond between two like atoms of a non-metal or metalloid to those atoms.", "The remaining notes are on the crystal's structure and ground state.", "The gap in r²SCAN+U may be too narrow, but a U on Mo or W can also open a gap in a crystal that is really a metal.", "r²SCAN+U can choose the wrong magnetic order, or give one to a crystal that really has none."], "values": {"mean_charges_e": {"Li": 0.91, "Mo": 2.07, "P": 3.87, "O": -1.57}, "charges_of_unlike_sites_e": {"O1": -1.61, "O2": -1.55, "O3": -1.56}, "mean_basin_volumes_Å3": {"Li": 3.2, "Mo": 12.4, "P": 2.8, "O": 14.2}}, "structure": {"cell": {"a": 8.315, "b": 5.509, "c": 6.153, "beta": 90.15}, "sites": [["Li", "2a", 0, 0, 0], ["Li", "4i", 0.3327, 0, 0.2198], ["Mo", "2c", 0, 0, 0.5], ["P", "4i", 0.3517, 0, 0.7382], ["O", "4i", 0.2425, 0, 0.9327], ["O", "4i", 0.2546, 0, 0.5242], ["O", "8j", 0.0325, 0.2761, 0.2585]], "relaxed_in": "r²SCAN+U (U = 2.7 eV on Mo)", "starting_structure": "a calculated one from the Alexandria database"}, "ground_state": {"method": "r²SCAN+U", "program": "our DFT code", "energy_above_hull_meV_per_atom": 11, "magnetic_order": "antiferromagnetic"}, "run_times": {"this_property": ["Our DFT code, r²SCAN+U single point with Bader charges (28 atoms, 144 k-points, spin-polarised): 51 s on 16 vCPUs (Intel Xeon)."]}}